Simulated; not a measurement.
{"formula": "Sr5RhAg", "space_group": "P2_1/m", "property": "Bader charges", "method": {"name": "r²SCAN, with Bader's analysis of the density", "program": "our DFT code", "known_error": "In our tests on over 100 crystals, our DFT code's and VASP's mean charges of an element differed by 0.01 e in the median, and by about 0.3 e at most, in perchlorates, where our DFT code's match a calculation with all the electrons."}, "notes": ["Sites are numbered by element in the order of the structure's list, and are given only where an element's atoms differ by 0.05 e or more.", "A Bader charge is not an oxidation state: in a salt it's usually smaller, and in an alloy it also counts how the atoms share the space.", "Our own script averages the atoms' charges, and gives any maximum of the density on a bond between two like atoms of a non-metal or metalloid to those atoms.", "Electrons between the atoms, as in an electride, count as an atom's unless the density has a maximum there."], "values": {"mean_charges_e": {"Sr": 0.92, "Rh": -2.51, "Ag": -2.1}, "charges_of_unlike_sites_e": {"Sr1": 0.83, "Sr2": 0.96, "Sr3": 0.97, "Sr4": 0.94, "Sr5": 0.9}, "mean_basin_volumes_Å3": {"Sr": 33.2, "Rh": 52.9, "Ag": 57.6}}, "structure": {"cell": {"a": 8.671, "b": 4.581, "c": 13.932, "beta": 92.38}, "sites": [["Sr", "2e", 0.065, 0.25, 0.1581], ["Sr", "2e", 0.3468, 0.25, 0.786], ["Sr", "2e", 0.3595, 0.25, 0.3607], ["Sr", "2e", 0.6633, 0.25, 0.976], ["Sr", "2e", 0.8495, 0.25, 0.429], ["Rh", "2e", 0.4458, 0.25, 0.152], ["Ag", "2e", 0.9422, 0.25, 0.6669]], "relaxed_in": "r²SCAN", "starting_structure": "a calculated one from the Alexandria database"}, "ground_state": {"method": "r²SCAN", "program": "our DFT code", "energy_above_hull_meV_per_atom": 68, "magnetic_order": "none"}, "notes_on_the_results": {"notes": ["The remaining notes are on the crystal's structure and ground state.", "Started from a learned potential's guess instead, DFT relaxes the crystal into another form, with space group P2_1/m and 39.97 Å³ per atom, which is 4 meV per atom lower."]}, "run_times": {"this_property": ["Our DFT code, r²SCAN single point with Bader charges (14 atoms, 162 k-points): 18 s on 16 vCPUs (AMD EPYC)."]}}